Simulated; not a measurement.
{"formula": "Zn2TiWO6", "space_group": "R3", "property": "band gap", "method": {"name": "HSE06, without phonons or spin–orbit coupling", "program": "dft", "known_error": "In our one test on a magnet of a 4d or 5d metal HSE06's gap was about 2 eV wider than the measured one, and in 44 magnetic insulators of 3d metals it missed by 0.7 eV on average."}, "notes": ["Whether the gap is direct is judged in the zone of the magnetic cell, which is twice as large as the crystal's primitive cell and folds its bands.", "Spin–orbit coupling, which is left out, may change this gap.", "An atomic sphere holds only a third to three quarters of a 4d or 5d ion's spin.", "The remaining notes are on the crystal's structure and ground state.", "The gap in r²SCAN+U may be too narrow, but a U on Mo or W can also open a gap in a crystal that is really a metal.", "The magnetic orders were compared without spin–orbit coupling, which is strong on W, and can change which is lowest.", "r²SCAN+U can choose the wrong magnetic order, or give one to a crystal that really has none."], "caution": "Some of these results are doubtful; see the notes after them.", "values": {"band_gap_eV": 0.95, "gap_type": "indirect", "least_direct_gap_eV": 1.12, "band_gap_with_spin_orbit_eV": null, "sizes_of_the_largest_moments_within_atomic_spheres_μB": {"W": 0.88}}, "structure": {"cell": {"a": 5.163, "c": 13.886}, "sites": [["Zn", "3a", 0, 0, 0], ["Zn", "3a", 0, 0, 0.4885], ["Ti", "3a", 0, 0, 0.2184], ["W", "3a", 0, 0, 0.715], ["O", "9b", -0.0036, 0.6303, 0.9573], ["O", "9b", 0.0438, 0.3509, 0.793]], "relaxed_in": "r²SCAN+U (U = 1.4 eV on Ti and 3 eV on W)", "starting_structure": "a calculated one from the Alexandria database"}, "ground_state": {"method": "r²SCAN+U", "program": "dft", "energy_above_hull_meV_per_atom": 81, "band_gap_eV": 1.16, "band_gap_with_spin_orbit_eV": 1.14, "magnetic_order": "antiferromagnetic"}, "notes_on_the_results": {"notes": ["HSE06 can hold up moments and open a false gap in a compound of a 4d or 5d metal that is really a metal, as many ruthenates and molybdates are.", "HSE06 with spin–orbit coupling isn't set up here for magnets. The change that the coupling makes in r²SCAN+U would leave a gap of 0.93 eV, but what it does to this partly filled shell there needn't hold in HSE06.", "The remaining notes are on the crystal's structure and ground state.", "The lowest calculated mixture of competing phases rests on the fitted energy of W, with which that metal's compounds are usually off by 0.1 eV for each of its atoms, and seldom by over 0.3. Alloys and other metal-rich compounds of W are left out in r²SCAN+U, and one of them might lower the mixture."]}, "run_times": {"this_property": ["HSE06 single point with band energies, 2 runs (20 atoms, 32 k-points, bands at 1 k-point, spin-polarised): 28 to 33 s each on 16 vCPUs (AMD EPYC).", "PBEsol+U single point, 2 runs (20 atoms, 16 k-points, spin-polarised): 6 to 8 s each on 4 vCPUs (AMD EPYC).", "PBEsol+U search for the lowest filling of the orbitals (20 atoms, 16 k-points, spin-polarised, light settings): 41 s on 4 vCPUs (AMD EPYC).", "Together these used 20 vCPU-minutes."]}}